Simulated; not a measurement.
{"formula": "Ca3GeS4", "space_group": "Pmm2", "property": "electronic permittivity and Born charges", "method": {"name": "HSE06 perturbation theory, with the ions held, on the structure from r²SCAN", "program": "dft", "known_error": "In our tests of HSE06 on 19 crystals without moments, the electronic permittivity was typically 2% from the measured one, and at worst 35% too low."}, "notes": ["The indices and the reflectance, at normal incidence, hold well below the gap and above the vibrations, and the polarisability is by Clausius and Mossotti's relation. A single permittivity is a mean over directions, and the single index and the reflectance follow from the mean electronic permittivity. The principal indices are listed lowest first, and the birefringence is their spread.", "Tensors have x along a and y in the plane of a and b, and a Born tensor is that of the atom at its site's listed position, with a row for each direction of the field. An element's sites are numbered in the structure's order.", "The structure's stability wasn't tested in HSE06.", "The remaining notes are on the crystal's structure and ground state.", "The gap in r²SCAN is typically 20 to 30% too narrow, by our tests."], "caution": "Some of these results are doubtful; see the notes after them.", "values": {"electronic_permittivity": 6.37, "refractive_index": 2.52, "principal_refractive_indices": [2.394, 2.488, 2.68], "birefringence": 0.287, "reflectance_below_the_gap": 0.187, "electronic_polarisability_Å3_per_formula_unit": 27.8, "electronic_permittivity_tensor": [[7.18, 0, 0], [0, 5.73, 0], [0, 0, 6.19]], "born_charges_e": [{"site": "Ca1", "mean": 2.52, "tensor": [[2.32, 0, 0], [0, 2.87, 0], [0, 0, 2.36]]}, {"site": "Ca2", "mean": 2.26, "tensor": [[2.23, 0, 0], [0, 2.18, -0.03], [0, -0.23, 2.35]]}, {"site": "Ge", "mean": 3.42, "tensor": [[4.6, 0, 0], [0, 3.44, 0], [0, 0, 2.21]]}, {"site": "S1", "mean": -2.46, "tensor": [[-2.28, 0, 0], [0, -2.78, 0], [0, 0, -2.32]]}, {"site": "S2", "mean": -2.98, "tensor": [[-4.8, 0, 0], [0, -1.53, 0], [0, 0, -2.62]]}, {"site": "S3", "mean": -2.5, "tensor": [[-2.15, 0, 0], [0, -3.19, -0.01], [0, -0.16, -2.17]]}]}, "structure": {"cell": {"a": 3.962, "b": 11.329, "c": 4.04}, "sites": [["Ca", "1a", 0, 0, 0], ["Ca", "2h", 0.5, 0.2525, 0.4954], ["Ge", "1b", 0, 0.5, 0.0275], ["S", "1c", 0.5, 0, 0.4998], ["S", "1d", 0.5, 0.5, 0.415], ["S", "2g", 0, 0.2529, 0.9978]], "relaxed_in": "r²SCAN", "starting_structure": "a calculated one from the Open Quantum Materials Database"}, "ground_state": {"method": "r²SCAN", "program": "dft", "energy_above_hull_meV_per_atom": 61, "magnetic_order": "none"}, "notes_on_the_results": {"notes": ["Those differ slightly, which adds to the error of any difference between the runs, and can by itself fail a check.", "The field's first k-mesh was too coarse, so HSE06's response is from a finer one.", "Where the gap without exact exchange is narrow or closed, as it is here, HSE06's electronic permittivity can be far off."]}, "run_times": {"this_property": ["HSE06 single point (8 atoms, 50 k-points): 7 s on 16 vCPUs (AMD EPYC).", "HSE06 DFPT permittivity and Born charges with their ground state (8 atoms, 50 k-points): 15 min on 16 vCPUs (Intel Xeon).", "r²SCAN DFPT permittivity and Born charges with their ground state (8 atoms, 50 k-points): 66 s on 4 vCPUs (AMD EPYC).", "r²SCAN DFPT permittivity and Born charges with their ground state (8 atoms, 120 k-points, 360-point k-mesh for the density and further k-points of its own for the field's response): 70 s on 16 vCPUs (Intel Xeon).", "HSE06 DFPT permittivity and Born charges with their ground state (8 atoms, 243 k-points, further k-points of its own for the field's response): 4.7 min on 32 vCPUs (Intel Xeon).", "Together these used 6.9 vCPU-hours."]}}